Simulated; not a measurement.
{"formula": "Ba3Fe2TiO9", "space_group": "P-3m1", "property": "band gap", "method": {"name": "HSE06, without phonons or spin–orbit coupling", "program": "dft", "known_error": "In our tests on 44 magnetic insulators of 3d metals, HSE06 missed the measured gap, mostly an edge of absorption, by 0.7 eV on average, and was usually too wide."}, "notes": ["The least direct gap is taken within one spin.", "The remaining notes are on the crystal's structure and ground state.", "r²SCAN+U can choose the wrong magnetic order, or give one to a crystal that really has none."], "values": {"band_gap_eV": 1.57, "gap_type": "between opposite spins", "valence_top_at": "Γ", "conduction_bottom_at": "M", "least_direct_gap_eV": 1.71, "least_direct_gap_at": "M", "sizes_of_the_largest_moments_within_atomic_spheres_μB": {"Fe": 4.07, "O": 0.12}}, "structure": {"cell": {"a": 5.699, "c": 13.916}, "sites": [["Ba", "2c", 0, 0, 0.2451], ["Ba", "2d", "1/3", "2/3", 0.0888], ["Ba", "2d", "1/3", "2/3", 0.4049], ["Fe", "1a", 0, 0, 0], ["Fe", "1b", 0, 0, 0.5], ["Fe", "2d", "1/3", "2/3", 0.8442], ["Ti", "2d", "1/3", "2/3", 0.6506], ["O", "6i", 0.1709, 0.8291, 0.9185], ["O", "6i", 0.1684, 0.8316, 0.5841], ["O", "6i", 0.4801, 0.5199, 0.7571]], "relaxed_in": "r²SCAN+U (U = 2.5 eV on Fe and 1.4 eV on Ti)", "starting_structure": "a calculated one from the Materials Project"}, "ground_state": {"method": "r²SCAN+U", "program": "dft", "energy_above_hull_meV_per_atom": 15, "band_gap_eV": 0.66, "magnetic_order": "ferrimagnetic"}, "notes_on_the_results": {"notes": ["The valence top is in the minority spin, and the conduction bottom in the other.", "The remaining notes are on the crystal's structure and ground state.", "Another structure of this formula, one from the Materials Project in space group P6_3mc, lies 5 meV per atom below the crystal."]}, "run_times": {"this_property": ["HSE06 single point with band energies (30 atoms, 36 k-points, bands at 4 k-points, spin-polarised): 2.1 min on 16 vCPUs (AMD EPYC)."]}}